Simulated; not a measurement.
{"formula": "NaLi2Ba3H9", "space_group": "P-3m1", "property": "lattice thermal conductivity", "of": {"temperature_K": 300}, "method": {"name": "the phonons' Boltzmann equation with three-phonon, four-phonon and isotope scattering, and wave-like tunnelling between branches, on forces from r²SCAN", "program": "The DFT code, phono3py 4.13 and FourPhonon 1.3, with our own scripts for the force constants", "known_error": "In our test of r²SCAN near 300 K on 7 crystals with such strongly damped phonons, it was typically a factor of 1.4 from the measured value, and mostly too low. None of those was a metal or a magnet, or held hydrogen."}, "notes": ["Na and Li are ordered here on sites with like surroundings, over which a real sample may mix them at random. The conductivity is the ordered model's. Scattering by disorder is left out, so the disordered alloy's may be several times lower, above all where it mixes unlike masses.", "The conductivity is a mean over directions, for the perfect lattice as it is at 0 K, whether or not that survives to this temperature.", "The force constants were fitted to the forces in 84 randomly displaced supercells, with Born charges found by perturbation theory with r²SCAN.", "The strongest bonds set the cubic forces' share, which says little of a loosely held atom.", "The carriers' medians are weighted by the heat that each mode carries, and that of the free path needn't be the product of the other two. These medians follow whichever modes still carry the heat, so more scattering can raise them.", "Branches are counted from the lowest at each wavevector.", "The phonons' mesh has 567 wavevectors, and a listed mode's share of the heat is that of all its equivalent wavevectors together. The modes nearest Γ also stand for the longer waves that the mesh misses, so their shares, and those of the lowest frequencies, depend on the mesh.", "Tunnelling between branches is in the conductivity, and is left out of the shares of the heat and of the medians.", "Hydrogen's zero-point motion is large, and its effect on the force constants is left out. In our test, r²SCAN gave LiH 1.5 times its measured conductivity, and NaH 3 times a pressed pellet's.", "An element's sites are numbered in the order in which the structure lists them.", "Wavevectors q are in the reciprocal axes of the conventional cell.", "The remaining notes are on the crystal's structure and ground state.", "The gap in r²SCAN is typically 20 to 30% too narrow, by our tests."], "caution": "Some of these results are doubtful; see the notes after them.", "values": {"conductivity_W_per_m_K": 3.7, "conductivity_by_axis_W_per_m_K": {"a": 3.7, "b": 3.7, "c": 3.7}, "isotopically_pure_conductivity_W_per_m_K": 3.8, "conductivity_in_100_nm_grains_W_per_m_K": 2.7, "frequency_below_which_heat_is_carried_in_100_nm_grains_cm-1": {"50%": 61, "90%": 116}, "percent_of_heat_by_the_lowest_three_branches_in_100_nm_grains": 65, "lattice_thermal_diffusivity_mm2_per_s": 2.0, "isochoric_heat_capacity_MJ_per_m3_K": 1.84, "heat_carriers": {"median_free_path_nm": 40, "median_speed_km_per_s": 2.4, "median_lifetime_ps": 16, "percent_of_heat_capacity_that_carries_half_the_heat": 1.1}, "frequency_below_which_heat_is_carried_cm-1": {"50%": 55, "90%": 100}, "percent_of_heat_by_frequency_cm-1": {"0 to 50": 45, "50 to 100": 45, "100 to 150": 3, "150 to 200": 0, "200 to 250": 1, "250 to 300": 0, "300 to 350": 1, "over 350": 5}, "percent_of_heat_by_branch": {"1": 21, "2": 26, "3": 27, "4": 6, "5": 5, "6": 3, "7 to 45": 13}, "modes_that_carry_the_most_heat": [{"branch": 3, "at": "q = (1/9, 0, 0)", "equivalent_wavevectors": 6, "frequency_cm-1": 35, "speed_km_per_s": 4.5, "lifetime_ps": 21, "percent_of_heat": 4.9}, {"branch": 3, "at": "q = (0, 1/9, 1/7)", "equivalent_wavevectors": 6, "frequency_cm-1": 46, "speed_km_per_s": 4.3, "lifetime_ps": 22, "percent_of_heat": 4.1}, {"branch": 1, "at": "q = (1/9, 0, 0)", "equivalent_wavevectors": 6, "frequency_cm-1": 23, "speed_km_per_s": 2.9, "lifetime_ps": 40, "percent_of_heat": 4.0}, {"branch": 2, "at": "q = (1/9, 0, 0)", "equivalent_wavevectors": 6, "frequency_cm-1": 23, "speed_km_per_s": 2.9, "lifetime_ps": 35, "percent_of_heat": 3.5}, {"branch": 3, "at": "q = (1/9, 0, 1/7)", "equivalent_wavevectors": 6, "frequency_cm-1": 46, "speed_km_per_s": 4.1, "lifetime_ps": 17, "percent_of_heat": 2.8}, {"branch": 3, "at": "q = (1/9, 1/9, 1/7)", "equivalent_wavevectors": 12, "frequency_cm-1": 64, "speed_km_per_s": 3.6, "lifetime_ps": 13, "percent_of_heat": 2.8}, {"branch": 2, "at": "q = (1/9, 0, 1/7)", "equivalent_wavevectors": 6, "frequency_cm-1": 31, "speed_km_per_s": 2.8, "lifetime_ps": 34, "percent_of_heat": 2.7}, {"branch": 3, "at": "q = (1/9, 1/9, 0)", "equivalent_wavevectors": 6, "frequency_cm-1": 57, "speed_km_per_s": 3.8, "lifetime_ps": 16, "percent_of_heat": 2.0}], "heat_capacity_weighted_anharmonic_linewidth_percent_of_frequency": 4.9, "cubic_forces_at_classical_thermal_displacements_percent_of_harmonic": 18, "four_phonon_percent_of_heat_carrying_phonons_scattering": 9, "tunnelling_percent_of_conductivity": 8}, "structure": {"cell": {"a": 5.757, "c": 7.065}, "sites": [["Na", "1a", 0, 0, 0], ["Li", "2d", "1/3", "2/3", 0.334], ["Ba", "1b", 0, 0, 0.5], ["Ba", "2d", "1/3", "2/3", 0.8263], ["H", "3f", 0.5, 0, 0.5], ["H", "6i", 0.1746, 0.8254, 0.1782]], "relaxed_in": "r²SCAN", "starting_structure": "a calculated one from the Alexandria database"}, "ground_state": {"method": "r²SCAN", "program": "dft", "energy_above_hull_meV_per_atom": 9, "magnetic_order": "none"}, "notes_on_the_results": {"notes": ["The conductivity would be 11% higher without four-phonon scattering, and 1% lower in the relaxation-time approximation.", "Our own correction for the longest sound waves, which phono3py's mesh samples poorly, gives 13% of the conductivity.", "The grains' walls are taken to scatter every phonon. The conductivity in grains includes 0.30 W/(m K) of tunnelling, which was calculated again with the walls' scattering added to the modes' widths.", "Tunnelling isn't calculated again for the mean values without four-phonon scattering and with one isotope of each element, but is held at 0.30 W/(m K).", "By the fitted force constants, the lowest optical mode at Γ is 84 cm⁻¹, moving the atoms mostly along c, with 99% of its kinetic energy on Ba (99% on Ba2); and the lowest mode of the waves that double the cell, at M, is 61 cm⁻¹, with 100% of its kinetic energy on Ba (71% on Ba2 and 29% on Ba1). A mode can be low because its atoms are heavy, so these shares needn't show which atom is held most loosely.", "At 300 K its phonons are strongly damped. Heat then also shifts their frequencies, which is left out, and can change the value by a third or more.", "A separate calculation of its harmonic spectrum, by frozen waves, found no imaginary mode at its own wavevectors."]}, "run_times": {"this_property": ["Drawing of randomly displaced supercells: 2 s on 4 vCPUs (AMD EPYC).", "r²SCAN single point, 80 runs: from 3 s (45 atoms, 12 k-points) to 41 s (75 atoms, 6 k-points) on 16 vCPUs, summing to 13 min.", "r²SCAN single point, 8 runs (45 atoms): from 6 s to 6 s (both of those: 2×2×2 k-mesh) on 4 vCPUs (AMD EPYC), summing to 48 s.", "r²SCAN DFPT permittivity and Born charges with their ground state (15 atoms, 4×4×4 k-mesh, further k-points of its own for the field's response): 7 s on 16 vCPUs (AMD EPYC).", "phono3py and FourPhonon, phonon Boltzmann transport with three-phonon scattering and randomly sampled four-phonon processes, after a fit of force constants to given forces (15 atoms, 567 three-phonon q-points): 4.2 min on 16 vCPUs (Intel Xeon).", "Together these used 4.6 vCPU-hours."]}}